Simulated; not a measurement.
{"formula": "Ba2OF2", "space_group": "Ibam", "property": "relaxed structure and formation energy", "method": {"name": "r²SCAN", "program": "dft", "known_error": "On oxides and halides in our tests, it missed measured formation enthalpies by 0.07 eV per atom and volumes by 1% on average. Its competing phases and elements may have used any of our builds. Put on one zero, their energies agreed within 0.13 meV per atom in nine of ten, but about one magnetic run in fifty ended in another state."}, "notes": ["A learned potential took the relaxation's first steps, and DFT finished it. No distortion of lower symmetry was looked for, except any that an order of spins or orbitals brings, so the crystal may be unstable against one.", "The hull is built from a list of measured and predicted phases of these elements, in the same method. Most of those were relaxed by a learned potential and then loosely by DFT, which in a few left the potential's cell as it was.", "The formation energy is relative to bcc Ba, O₂ molecules and F₂ molecules.", "Our list of phases has no other structure of this formula, so none was compared.", "The gap in r²SCAN is typically 20 to 30% too narrow, by our tests."], "values": {"formation_energy_eV_per_atom": -3.539, "energy_above_hull_meV_per_atom": 75, "cohesive_energy_eV_per_atom": 5.27, "band_gap_eV": 3.35, "gap_is_direct": false, "least_direct_gap_eV": 3.41, "density_g_per_cm3": 4.62, "volume_Å3_per_atom": 23.61, "magnetic_order": "none", "dimensions_of_bonding": 3, "is_polar": false, "nearest_neighbours_Å": {"Ba–O": 2.52, "Ba–F": 2.71}, "neighbours": {"Ba": "2 O at 2.52 Å and 4 F (2 at 2.71 and 2 at 2.74 Å) [distorted BaO₂F₄ trigonal prism]", "O": "4 Ba at 2.52 Å", "F": "4 Ba (2 at 2.71 and 2 at 2.74 Å)"}, "shortest_distances_of_other_pairs_Å": {"Ba–Ba": 3.84}, "lowest_mixture_of_other_formulas": [{"formula": "BaF2", "space_group": "Fm-3m", "share_of_atoms": 0.6, "formation_energy_eV_per_atom": -4.183, "structure_is_from": "the Materials Project"}, {"formula": "BaO", "space_group": "Fm-3m", "share_of_atoms": 0.4, "formation_energy_eV_per_atom": -2.759, "structure_is_from": "the Materials Project"}], "energy_above_that_mixture_meV_per_atom": 75}, "structure": {"cell": {"a": 6.622, "b": 10.896, "c": 6.546}, "sites": [["Ba", "8j", 0.1845, 0.1362, 0], ["O", "4a", 0, 0, 0.25], ["F", "8g", 0, 0.3003, 0.25]], "relaxed_in": "r²SCAN", "before_relaxation": {"source": "a calculated one from the Alexandria database", "space_group": "Ibam", "cell": {"a": 6.699, "b": 11.203, "c": 6.594}, "sites": [["Ba", "8j", 0.183, 0.1362, 0], ["O", "4a", 0, 0, 0.25], ["F", "8g", 0, 0.2984, 0.25]]}}, "notes_on_the_results": {"notes": ["Through its 2 O and 4 F, Ba shares edges with 7 Ba, and corners with 4 Ba (Ba–O/F–Ba 122 to 151°).", "The relaxed crystal is itself among the listed phases, one from Alexandria.", "No moments survive from a start with parallel spins.", "The band gap is indirect, from the zone-boundary point k = (0, 1, 0) to Γ. The least direct gap lies at Γ. Here k is in the reciprocal axes of the conventional cell."]}, "run_times": {"relaxation_and_ground_state": ["The learned potential PET-MAD, first guess at the structure, which DFT may not use (10 atoms): 19 s on 4 vCPUs (AMD EPYC).", "r²SCAN single point, 2 runs (10 atoms): 13 s (48 k-points, spin-polarised) and 14 s (180 k-points) on 4 vCPUs (AMD EPYC).", "r²SCAN relaxation (10 atoms, 48 k-points, 6 steps): 14 s on 4 vCPUs (AMD EPYC).", "r²SCAN single point with band energies, 2 runs (10 atoms, 48 k-points): 9 s (bands at 16 k-points) and 15 s (bands at 76 k-points) on 4 vCPUs (AMD EPYC).", "Together these used 5.6 vCPU-minutes."]}}